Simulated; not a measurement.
{"series": "Knocking atoms off bare amorphous HfO₂, then modified (O replaced by 2 Cl: 3 in the cell, or 2.5 per nm²), along the normal", "what_changes": "the kicked atoms", "about": "These values are gathered from the members' own records, and the series may have further members that aren't given here. A pair of members is compared in the methods that have both. The methods disagree on it if two put it in opposite orders, each by more than any stated margin, and it's otherwise too close to tell if one is within that margin. Signs are counted likewise. A percentage is null where the mean size is within the margin. Agreement between methods doesn't show that they're right.", "quantities": [{"quantity": "the least kick that takes it off, in eV", "methods_and_checks": ["Molecular dynamics in r²SCAN in VASP, on few k-points, with each threshold found to within 3%. Where surfaces are compared, each has one site, chosen for its few bonds to the host, and beside a foreign atom if any is. It needn't be the easiest site. A group's atoms all get the same velocity, and the threshold for a recoil of just one of them could be quite different. A sample was searched again in other functionals. Three thresholds in r²SCAN were checked against electron-beam damage. A threshold's largest part is the energy to free an atom, which was checked by 24 elements' cohesive energies, without zero-point or spin–orbit terms. In r²SCAN those are a mean of 0.36 eV (6%) off, and the differences between elements 0.51 eV (25%), of which 94% have the right sign. The three thresholds meet the marks that were set beforehand, and those differences miss theirs, of 20%. Neither check has a surface of this sort, so it's unchecked."], "members": [{"member": "Hf from atom 81, with 7 bonds to Cl and O", "note": "HfCl₄ leaves. Its own record lists doubts.", "r²SCAN": 15.5}, {"member": "HfCl from atom 63, with 5 bonds to Cl and O", "note": "HfCl₃O leaves. Its own record lists doubts.", "r²SCAN": 15.1}, {"member": "HfCl from atom 81, with 7 bonds to Cl, Hf and O", "note": "HfCl₄ leaves. Its own record lists doubts.", "r²SCAN": 18.8}, {"member": "HfCl₄ from atom 63, with 6 bonds to Hf and O", "note": "Its own record lists doubts.", "r²SCAN": 12.3}]}, {"quantity": "the frozen removal energy, in eV", "methods_and_checks": ["In VASP, on few k-points. The energy to take the kicked atoms far away with every atom frozen, theirs and the slab's, as single points on the r²SCAN structure. The slab and the free atoms are each neutral, and each the lowest that a few starting spins led to. The other methods start from r²SCAN's electronic states, and only rVV10 has long-range dispersion. Nothing relaxes, so it's more than a desorption energy. It can't be measured."], "members": [{"member": "Hf from atom 81, with 7 bonds to Cl and O", "note": "Its own record lists doubts.", "r²SCAN": 22.78, "r²SCAN+rVV10": 23.09, "PBEsol": 22.71, "RPBE": 20.45, "HSE06": 22.99}, {"member": "HfCl from atom 63, with 5 bonds to Cl and O", "note": "Its own record lists doubts.", "r²SCAN": 17.96, "r²SCAN+rVV10": 18.27, "PBEsol": 17.99, "RPBE": 16.11, "HSE06": 17.93}, {"member": "HfCl from atom 81, with 7 bonds to Cl, Hf and O", "note": "Its own record lists doubts.", "r²SCAN": 19.34, "r²SCAN+rVV10": 19.8, "PBEsol": 19.26, "RPBE": 16.76, "HSE06": 19.36}, {"member": "HfCl₄ from atom 63, with 6 bonds to Hf and O", "note": "Its own record lists doubts.", "r²SCAN": 14.2, "r²SCAN+rVV10": 14.83, "PBEsol": 13.55, "RPBE": 11.37, "HSE06": 13.97}], "agreement": {"margin": 0.1, "all methods": {"on_each_member's_sign": {"agree": 4, "disagree": 0}, "on_each_pair's_order": {"agree": 6, "disagree": 0}}, "r²SCAN+rVV10 against r²SCAN": {"on_each_member's_sign": {"agree": 4, "disagree": 0}, "on_each_pair's_order": {"agree": 6, "disagree": 0}, "mean_difference": 0.427, "mean_absolute_difference_as_percent_of_the_mean_size": 2.3, "mean_absolute_difference_in_changes_between_members_as_percent_of_their_mean_size": 4.1}, "PBEsol against r²SCAN": {"on_each_member's_sign": {"agree": 4, "disagree": 0}, "on_each_pair's_order": {"agree": 6, "disagree": 0}, "mean_difference": -0.192, "mean_absolute_difference_as_percent_of_the_mean_size": 1.1, "mean_absolute_difference_in_changes_between_members_as_percent_of_their_mean_size": 7.6}, "RPBE against r²SCAN": {"on_each_member's_sign": {"agree": 4, "disagree": 0}, "on_each_pair's_order": {"agree": 6, "disagree": 0}, "mean_difference": -2.4, "mean_absolute_difference_as_percent_of_the_mean_size": 12.9, "mean_absolute_difference_in_changes_between_members_as_percent_of_their_mean_size": 11.8}, "HSE06 against r²SCAN": {"on_each_member's_sign": {"agree": 4, "disagree": 0}, "on_each_pair's_order": {"agree": 6, "disagree": 0}, "mean_difference": -0.0075, "mean_absolute_difference_as_percent_of_the_mean_size": 0.7, "mean_absolute_difference_in_changes_between_members_as_percent_of_their_mean_size": 5.1}}}]}